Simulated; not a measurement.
{"formula": "Bi2NiTeO8", "space_group": "Cmmm", "property": "band gap", "method": {"name": "HSE06, without phonons or spin–orbit coupling", "program": "dft", "known_error": "In our tests HSE06 left no gap in two magnets that are measured to have one of about 1 eV or more."}, "notes": ["The calculation keeps the crystal's symmetry, so it could miss a gap that needs orbitals or charges to order, or atoms to pair.", "The remaining notes are on the crystal's structure and ground state.", "r²SCAN+U can choose the wrong magnetic order, or give one to a crystal that really has none."], "caution": "The crystal's structure or ground state is in some doubt; see the notes after the results.", "structure": {"cell": {"a": 6.802, "b": 6.958, "c": 6.695}, "sites": [["Bi", "4k", 0, 0, 0.2434], ["Ni", "2b", 0.5, 0, 0], ["Te", "2c", 0.5, 0, 0.5], ["O", "4g", 0.2067, 0, 0], ["O", "4h", 0.2146, 0, 0.5], ["O", "8n", 0, 0.3202, 0.2769]], "relaxed_in": "r²SCAN+U (U = 2.4 eV on Ni)", "starting_structure": "a calculated one from the Alexandria database"}, "values": {"band_gap_eV": 0.0, "sizes_of_the_largest_moments_within_atomic_spheres_μB": {"Ni": 1.72}}, "ground_state": {"method": "r²SCAN+U", "program": "dft", "energy_above_hull_meV_per_atom": 118, "band_gap_eV": 0.0, "band_gap_with_spin_orbit_eV": 0.0, "magnetic_order": "antiferromagnetic", "kind_of_order_is_decided_in_this_method": false}, "notes_on_the_results": {"notes": ["The remaining notes are on the crystal's structure and ground state.", "The magnetic order is undecided, since the lowest states are too close to rank with confidence.", "The crystal comes out as a metal with its U, which suits insulators: a U favours moments, and an order of charges or orbitals that would open a gap can be missed."]}, "run_times": {"this_property": ["HSE06 single point with band energies (24 atoms, 60 k-points, bands at 17 k-points, spin-polarised): 2.2 min on 16 vCPUs (AMD EPYC).", "HSE06 single point with band energies (24 atoms, 60 k-points, bands at 17 k-points, spin-polarised): 80 s on 32 vCPUs (AMD EPYC).", "PBEsol+U single point, 2 runs (24 atoms, 12 k-points, spin-polarised): 11 to 12 s each on 4 vCPUs (AMD EPYC).", "PBEsol+U search for the lowest filling of the orbitals (24 atoms, 12 k-points, spin-polarised, light settings): 48 s on 4 vCPUs (AMD EPYC).", "Together these used 82 vCPU-minutes."]}}